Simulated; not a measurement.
{"formula": "YGa6Al5", "space_group": "Cmmm", "property": "relaxed structure and formation energy", "method": {"name": "r²SCAN", "program": "dft", "known_error": "On alloys and other crystals with few anions or none in our tests, it missed measured formation enthalpies by 0.05 eV per atom and volumes by 1.5% on average. Its competing phases and elements may have used any of our builds. Put on one zero, their energies agreed within 0.13 meV per atom in nine of ten, but about one magnetic run in fifty ended in another state."}, "notes": ["The hull is built from a list of measured and predicted phases of these elements, in the same method. Most of those were relaxed by a learned potential and then loosely by DFT, which in a few left the potential's cell as it was.", "In our tests the cohesive energies of 22 transition metals missed by 0.4 eV per atom on average, and a compound carries its elements' errors in proportion.", "The states at the Fermi level are averaged over about 0.1 eV.", "A label such as Ga1 counts that element's sites, in the structure's order.", "The formation energy is relative to hcp Y (ferromagnetic in r²SCAN, unlike the real metal; the moments lower that metal by about 40 meV per Y atom), α-Ga and fcc Al.", "Our list of phases has no other structure of this formula, so none was compared."], "values": {"formation_energy_eV_per_atom": -0.06, "energy_above_hull_meV_per_atom": 141, "cohesive_energy_eV_per_atom": 3.32, "band_gap_eV": 0.0, "states_at_fermi_level_per_eV_per_atom": 0.4, "unenhanced_sommerfeld_coefficient_mJ_per_K2_per_mol_of_atoms": 0.93, "density_g_per_cm3": 5.03, "volume_Å3_per_atom": 17.65, "magnetic_order": "none", "dimensions_of_bonding": 3, "is_polar": false, "nearest_neighbours_Å": {"Al–Al": 2.6, "Ga–Al": 2.76, "Y–Ga": 3.04}, "neighbours": {"Y": "8 Ga (4 at 3.04 and 4 at 3.07 Å) and 4 Al at 3.07 Å [cuboctahedron]", "Ga1": "6 Al (2 at 2.78, 2 at 2.93 and 2 at 3.12 Å), 4 Ga at 2.92 Å and 2 Y at 3.07 Å [cuboctahedron]", "Ga2": "7 Al at 2.76 to 3.14 Å, 4 Ga (2 at 2.87 and 2 at 2.92 Å) and 1 Y at 3.04 Å [cuboctahedron]", "Al1": "8 Ga (4 at 2.77 and 4 at 2.93 Å) and 4 Al at 2.87 Å [cuboctahedron]", "Al2": "2 Al at 2.60 Å, 8 Ga (2 at 2.86, 2 at 3.12 and 4 at 3.14 Å) and 2 Y at 3.07 Å [cuboctahedron]", "Al3": "8 Ga (2 at 2.76, 2 at 2.78 and 4 at 2.87 Å) and 4 Al (2 at 2.87 and 2 at 2.95 Å) [cuboctahedron]"}, "lowest_mixture_of_other_formulas": [{"formula": "YGa6", "space_group": "P4/nbm", "share_of_atoms": 0.583, "formation_energy_eV_per_atom": -0.345, "structure_is_from": "the Materials Project"}, {"formula": "Al", "share_of_atoms": 0.417}], "energy_above_that_mixture_meV_per_atom": 141}, "structure": {"cell": {"a": 4.258, "b": 11.812, "c": 8.424}, "sites": [["Y", "2a", 0, 0, 0], ["Ga", "4l", 0, 0.5, 0.2618], ["Ga", "8n", 0, 0.1687, 0.2723], ["Al", "2d", 0, 0, 0.5], ["Al", "4i", 0, 0.3131, 0], ["Al", "4j", 0, 0.3367, 0.5]], "relaxed_in": "r²SCAN", "before_relaxation": {"source": "a calculated one from the Alexandria database", "space_group": "C2/m", "cell": {"a": 4.258, "b": 11.737, "c": 8.846, "beta": 93.75}, "sites": [["Y", "2a", 0, 0, 0], ["Ga", "4i", 0.4823, 0, 0.7441], ["Ga", "8j", 0.0121, 0.1682, 0.2682], ["Al", "2c", 0, 0, 0.5], ["Al", "4g", 0, 0.3133, 0], ["Al", "4h", 0, 0.3374, 0.5]]}}, "notes_on_the_results": {"notes": ["DFT reaches this structure both by itself and after a learned potential has taken the relaxation's first steps. No distortion of lower symmetry was looked for, except any that an order of spins or orbitals brings, so the crystal may be unstable against one.", "The crystal's relaxation began in space group C2/m with 12 atoms in the primitive cell, and ended within 0.03 Å of the higher symmetry of space group Cmmm.", "No moments survive from a start with parallel spins."]}, "run_times": {"relaxation_and_ground_state": ["The learned potential PET-MAD, first guess at the structure, which DFT may not use (12 atoms): 10 s on 4 vCPUs (Intel Xeon).", "r²SCAN single point, 3 runs (12 atoms): from 9 s (45 k-points, spin-polarised) to 13 s (144 k-points, light settings) on 4 vCPUs (AMD EPYC), summing to 32 s.", "r²SCAN single point (12 atoms, 144 k-points, spin-polarised, light settings): 7 s on 16 vCPUs (AMD EPYC).", "r²SCAN relaxation, 4 runs (12 atoms): from 8 s (81 k-points, 8 steps) to 19 s (432 k-points, 5 steps) on 16 vCPUs (AMD EPYC), summing to 57 s.", "r²SCAN single point with band energies (12 atoms, 240 k-points, bands at 294 k-points): 17 s on 16 vCPUs (AMD EPYC).", "Together these used 24 vCPU-minutes."]}}